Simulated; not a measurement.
{"formula": "Ba3SeS2", "space_group": "P-3m1", "property": "dielectric response", "method": {"name": "r²SCAN perturbation theory for the field, and r²SCAN+rVV10 finite displacements for the vibrations, at 0 K", "program": "dft", "known_error": "In our tests against measurements, in r²SCAN, electronic permittivities of main-group and closed-shell compounds were typically 4% too high (65 crystals), and static ones under 20 were 4% off (85, mostly measured at room temperature)."}, "notes": ["The indices and the reflectance, at normal incidence, hold well below the gap and above the vibrations, and the polarisability is by Clausius and Mossotti's relation. A single permittivity is a mean over directions, and the single index and the reflectance follow from the mean electronic permittivity. The principal indices are listed lowest first, and the birefringence is their spread.", "Tensors have x along a and y in the plane of a and b, and a Born tensor is that of the atom at its site's listed position, with a row for each direction of the field. An element's sites are numbered in the structure's order.", "The listed frequencies are harmonic, at Γ and transverse, with each degenerate set given once. Stability away from Γ wasn't calculated.", "The remaining notes are on the crystal's structure and ground state.", "The gap in r²SCAN+rVV10 is typically 20 to 30% too narrow, by our tests."], "structure": {"cell": {"a": 4.569, "c": 11.198}, "sites": [["Ba", "1a", 0, 0, 0], ["Ba", "2d", "1/3", "2/3", 0.3261], ["Se", "1b", 0, 0, 0.5], ["S", "2d", "1/3", "2/3", 0.8369]], "relaxed_in": "r²SCAN+rVV10", "starting_structure": "a calculated one from the Open Quantum Materials Database"}, "values": {"static_permittivity": 12.4, "electronic_permittivity": 4.55, "ionic_permittivity": 7.86, "refractive_index": 2.13, "principal_refractive_indices": [2.131, 2.134, 2.134], "birefringence": 0.002, "reflectance_below_the_gap": 0.131, "electronic_polarisability_Å3_per_formula_unit": 26.2, "static_permittivity_tensor": [[12.4, 0, 0], [0, 12.4, 0], [0, 0, 12.4]], "electronic_permittivity_tensor": [[4.55, 0, 0], [0, 4.55, 0], [0, 0, 4.54]], "born_charges_e": [{"site": "Ba1", "mean": 2.59, "tensor": [[2.58, 0, 0], [0, 2.58, 0], [0, 0, 2.62]]}, {"site": "Ba2", "mean": 2.54, "tensor": [[2.54, 0, 0], [0, 2.54, 0], [0, 0, 2.53]]}, {"site": "Se", "mean": -2.47, "tensor": [[-2.48, 0, 0], [0, -2.48, 0], [0, 0, -2.44]]}, {"site": "S", "mean": -2.6, "tensor": [[-2.59, 0, 0], [0, -2.59, 0], [0, 0, -2.62]]}], "infrared_active_frequencies_cm-1": [65, 102, 113, 132, 154, 196], "permittivity_that_each_adds": [0.03, 0.19, 1.86, 2.03, 3.35, 0.39], "other_optical_frequencies_cm-1": [67, 110, 165, 234], "highest_polar_longitudinal_frequency_cm-1": 247}, "ground_state": {"method": "r²SCAN+rVV10", "program": "dft", "energy_above_hull_meV_per_atom": 4, "magnetic_order": "none"}, "notes_on_the_results": {"notes": ["Of the 7.86 that the ions add to the mean permittivity, 3.35 comes from the vibration at 154 cm⁻¹ (kinetic energy 87% S and 13% Ba), 2.03 from that at 132 cm⁻¹ (40% Ba, 35% Se and 25% S) and 1.86 from that at 113 cm⁻¹ (76% Se and 24% Ba). The lowest vibration that adds 0.1 or more is at 102 cm⁻¹ (69% Ba and 30% Se), and adds 0.19. The polar vibrations' mean frequency, weighted by what each adds and taken over inverse squares, is 135 cm⁻¹.", "The lowest optical vibration's kinetic energy is 89% Ba, and the highest one's 90% S.", "The structure's symmetry forbids piezoelectricity."]}, "run_times": {"this_property": ["r²SCAN+rVV10 finite-difference Γ-point phonons with their ground state (6 atoms, 72 k-points): 25 s on 16 vCPUs (Intel Xeon).", "r²SCAN DFPT permittivity and Born charges with their ground state (6 atoms, 72 k-points, further k-points of its own for the field's response): 28 s on 4 vCPUs (AMD EPYC).", "Together these used 8.5 vCPU-minutes."]}}